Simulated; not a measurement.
{"formula": "C28H30N4O4", "space_group": "P-1", "property": "relaxed structure and formation energy", "method": {"name": "r²SCAN+rVV10", "program": "dft", "known_error": "On molecular and organic crystals with hydrogen in our tests, none with a Hubbard U, it put 14 formation energies 0.1 eV per atom below their measured enthalpies, and made volumes 5% too small, on average. Its competing phases and elements may have used any of our builds. Put on one zero, their energies agreed within 0.13 meV per atom in nine of ten, but about one magnetic run in fifty ended in another state."}, "notes": ["The hull is built from a list of measured and predicted phases of these elements, in the same method. Most of those were relaxed by a learned potential and then loosely by DFT, which in a few left the potential's cell as it was.", "The formation energy leaves out zero-point energy, which matters with so much hydrogen.", "The cohesive energy is relative to free atoms, and not to free molecules.", "An organic compound can lie far above the hull and still keep, since its bonds change only over high barriers.", "The groups are judged by their atoms' distances, and leave out bonds to metals.", "A label such as C1 counts that element's sites, in the structure's order.", "The formation energy is relative to graphite, H₂ molecules, O₂ molecules and N₂ molecules.", "Our list of phases has no other structure of this formula, so none was compared.", "In a crystal of molecules, the gap in r²SCAN+rVV10 was typically 35 to 45% narrower than by G₀W₀ in our tests."], "values": {"formation_energy_eV_per_atom": -0.156, "energy_above_hull_meV_per_atom": 179, "cohesive_energy_eV_per_atom": 4.95, "band_gap_eV": 2.78, "gap_is_direct": false, "least_direct_gap_eV": 2.8, "density_g_per_cm3": 1.39, "volume_Å3_per_atom": 8.8, "magnetic_order": "none", "covalent_groups_of_non_metals_per_formula_unit": {"C26H22N4O2": 1, "CH4O": 2}, "dimensions_of_bonding": 0, "is_polar": false, "nearest_neighbours_Å": {"H–O": 0.99, "C–H": 1.08, "C–N": 1.3, "C–O": 1.36, "C–C": 1.37}, "neighbours": {"C1 and C4": "3 C at 1.38 to 1.49 Å", "C2": "2 N at 1.35 Å and 1 C at 1.42 Å", "C3, C7, C8, C12 and C13": "1 H at 1.08 to 1.09 Å and 2 C at 1.37 to 1.42 Å (C–C–C 117 to 121°)", "C5": "1 N at 1.32 Å and 2 C at 1.41 and 1.49 Å", "C6 and C10": "3 H at 1.09 to 1.10 Å and 1 C at 1.49 Å", "C9": "1 N at 1.30 Å, 1 O at 1.36 Å and 1 C at 1.41 Å", "C11": "3 H (2 at 1.09 and 1 at 1.10 Å) and 1 O at 1.41 Å", "C14": "2 C at 1.39 Å and 1 O at 1.40 Å", "H1": "1 O at 0.99 Å, facing 1 N at 1.83 Å (O–H···N 177°)", "H2, H3, H4, H5, H6, H7, H8, H9, H10, H11, H12, H13, H14 and H15": "1 C at 1.08 to 1.10 Å", "O1": "1 H at 0.99 Å and 1 C at 1.41 Å", "O2": "2 C at 1.36 and 1.40 Å (119° apart)", "N1 and N2": "2 C at 1.30 to 1.35 Å (118 to 119° apart)"}, "lowest_mixture_of_other_formulas": [{"formula": "NH3·H2O", "space_group": "Pbca", "share_of_atoms": 0.424, "formation_energy_eV_per_atom": -0.675}, {"formula": "C", "share_of_atoms": 0.386}, {"formula": "CH4", "space_group": "I-43m", "share_of_atoms": 0.189, "formation_energy_eV_per_atom": -0.258, "structure_is_from": "the Materials Project"}], "energy_above_that_mixture_meV_per_atom": 179}, "structure": {"cell": {"a": 6.881, "b": 9.062, "c": 9.724, "alpha": 80.67, "beta": 78.1, "gamma": 81.09}, "sites": [["C", "2i", -0.0067, 0.0365, 0.2396], ["C", "2i", 0.0448, 0.8777, 0.2509], ["C", "2i", 0.0982, 0.1174, 0.3072], ["C", "2i", 0.1579, 0.8964, 0.839], ["C", "2i", 0.1941, 0.1487, 0.8747], ["C", "2i", 0.2132, 0.7297, 0.8619], ["C", "2i", 0.2511, 0.9917, 0.8934], ["C", "2i", 0.24, 0.0416, 0.382], ["C", "2i", 0.2767, 0.8831, 0.3861], ["C", "2i", 0.301, 0.2515, 0.9299], ["C", "2i", 0.3109, 0.4608, 0.1992], ["C", "2i", 0.3016, 0.5651, 0.5358], ["C", "2i", 0.3495, 0.4096, 0.5569], ["C", "2i", 0.4533, 0.654, 0.4785], ["H", "2i", 0.0516, 0.5886, 0.2139], ["H", "2i", 0.0659, 0.2393, 0.2988], ["H", "2i", 0.0816, 0.6703, 0.8988], ["H", "2i", 0.1473, 0.6134, 0.5634], ["H", "2i", 0.3122, 0.699, 0.939], ["H", "2i", 0.2258, 0.3667, 0.9186], ["H", "2i", 0.2329, 0.3385, 0.6015], ["H", "2i", 0.3087, 0.2145, 0.0415], ["H", "2i", 0.3235, 0.0977, 0.4366], ["H", "2i", 0.3683, 0.9457, 0.9536], ["H", "2i", 0.2896, 0.6879, 0.7628], ["H", "2i", 0.375, 0.4808, 0.0856], ["H", "2i", 0.3688, 0.5351, 0.2548], ["H", "2i", 0.3619, 0.3443, 0.2383], ["H", "2i", 0.4549, 0.2513, 0.8708], ["O", "2i", 0.0994, 0.4796, 0.2241], ["O", "2i", 0.4175, 0.8113, 0.462], ["N", "2i", 0.047, 0.2117, 0.8073], ["N", "2i", 0.1884, 0.8043, 0.3221]], "relaxed_in": "r²SCAN+rVV10", "before_relaxation": {"source": "a measured one from the Crystallography Open Database", "space_group": "P-1", "cell": {"a": 7.009, "b": 9.244, "c": 10.239, "alpha": 78.68, "beta": 79.65, "gamma": 82.69}, "sites": [["C", "2i", 0.0018, 0.0297, 0.2463], ["C", "2i", 0.0514, 0.8761, 0.2547], ["C", "2i", 0.107, 0.105, 0.3136], ["C", "2i", 0.1492, 0.9028, 0.8273], ["C", "2i", 0.1819, 0.1463, 0.8699], ["C", "2i", 0.2114, 0.74, 0.8422], ["C", "2i", 0.2375, 0.9942, 0.8838], ["C", "2i", 0.2456, 0.0296, 0.3835], ["C", "2i", 0.2806, 0.8759, 0.3865], ["C", "2i", 0.2853, 0.2444, 0.9283], ["C", "2i", 0.3072, 0.4709, 0.1966], ["C", "2i", 0.31, 0.5581, 0.5347], ["C", "2i", 0.3579, 0.4064, 0.5566], ["C", "2i", 0.4537, 0.6496, 0.4778], ["H", "2i", 0.0624, 0.5683, 0.2169], ["H", "2i", 0.0805, 0.2068, 0.3097], ["H", "2i", 0.1335, 0.6944, 0.7965], ["H", "2i", 0.1823, 0.5974, 0.5582], ["H", "2i", 0.1944, 0.6963, 0.9362], ["H", "2i", 0.2284, 0.3448, 0.909], ["H", "2i", 0.2621, 0.3428, 0.5947], ["H", "2i", 0.2732, 0.2123, 0.0242], ["H", "2i", 0.3156, 0.0778, 0.4281], ["H", "2i", 0.3371, 0.9537, 0.9328], ["H", "2i", 0.3461, 0.7249, 0.8035], ["H", "2i", 0.3481, 0.5095, 0.103], ["H", "2i", 0.3548, 0.5273, 0.2512], ["H", "2i", 0.3582, 0.369, 0.2166], ["H", "2i", 0.4206, 0.2389, 0.8892], ["O", "2i", 0.1056, 0.4808, 0.2241], ["O", "2i", 0.4187, 0.8049, 0.4612], ["N", "2i", 0.0387, 0.2103, 0.804], ["N", "2i", 0.1924, 0.8007, 0.3242]]}}, "measured": ["The calculation began from the structure of COD 2217153 (Acta Crystallographica E, 2008, doi:10.1107/S160053680706549X)."], "notes_on_the_results": {"notes": ["DFT reaches this structure both by itself and after a learned potential has taken the relaxation's first steps. No distortion of lower symmetry was looked for, except any that an order of spins or orbitals brings, so the crystal may be unstable against one.", "Its volume ends 9% smaller than in the measured structure from which it began. The calculation leaves out thermal and zero-point expansion.", "The strongest bonds, judged by their lengths, form separate C₂₆H₂₂O₂N₄ and CH₄O groups, and the shortest contact between those is H–N at 1.83 Å. Between atoms other than H it is O–N at 2.81 Å.", "No moments survive from a start with parallel spins.", "The band gap is indirect, from the zone-boundary point k = (0, 0.5, 0.5) to Γ. The least direct gap lies at Γ. Here k is in the reciprocal axes of the conventional cell."]}, "run_times": {"relaxation_and_ground_state": ["The learned potential PET-MAD, first guess at the structure, which DFT may not use (66 atoms): 58 s on 4 vCPUs (AMD EPYC).", "r²SCAN+rVV10 single point, 2 runs (66 atoms, 18 k-points, spin-polarised): 12 to 14 s each on 16 vCPUs (AMD EPYC).", "r²SCAN+rVV10 relaxation, 5 runs (66 atoms): from 9 s (12 k-points, 2 steps) to 32 s (18 k-points, 14 steps) on 16 vCPUs (AMD EPYC), summing to 1.7 min.", "r²SCAN+rVV10 single point with band energies, 2 runs (66 atoms, 18 k-points): 11 s (bands at 23 k-points) and 27 s (bands at 77 k-points) on 16 vCPUs.", "Together these used 48 vCPU-minutes."]}}